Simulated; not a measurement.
{"formula": "SrB2S4", "space_group": "R-3", "property": "infrared spectrum", "method": {"name": "r²SCAN, from the harmonic vibrations at Γ and the Born charges", "program": "dft", "known_error": "In our tests of r²SCAN on 200 measured infrared and Raman lines of 41 crystals, half of the frequencies were within 1.6% and nine in ten within 7%, soft ones worst, but no intensity was compared with a measurement."}, "notes": ["By symmetry, the optical modes are 10Ag + 10Eg, seen in Raman spectra alone; and 10Au + 10Eu, seen in infrared spectra alone.", "Only a few kinds of bond are examined in naming a mode's motion, so it may also stretch others.", "The lines are at their harmonic, transverse frequencies. Stability away from Γ wasn't calculated. Intensities are areas, averaged over directions and for a mole of the formula as it's written. A relative one has the largest as 100, and is null where symmetry forbids the line. Brackets give the direction of the field that is absorbed. Only the main shares of the kinetic energy are given.", "The remaining notes are on the crystal's structure and ground state.", "A real form can lie above another if it is made at high pressure or temperature. DFT can also misrank two forms, as r²SCAN puts rutile above anatase, and hcp Co above bcc.", "The gap in r²SCAN is typically 20 to 30% too narrow, by our tests."], "structure": {"cell": {"a": 8.687, "c": 21.778}, "sites": [["Sr", "3a", 0, 0, 0], ["Sr", "6c", 0, 0, 0.1937], ["B", "18f", 0.0333, 0.2159, 0.5816], ["S", "18f", 0.0353, 0.2305, 0.4146], ["S", "18f", 0.0437, 0.28, 0.9072]], "relaxed_in": "r²SCAN", "starting_structure": "a measured one from the Crystallography Open Database"}, "values": {"infrared_active_lines": 20, "strongest_line_cm-1": 863, "its_intensity_km_per_mol": 1910, "total_intensity_km_per_mol": 3106, "highest_polar_longitudinal_frequency_cm-1": 964, "lines": [{"frequency_cm-1": 61, "symmetry": "Eu (⊥ c)", "relative_intensity": 0, "raman_active": false, "kinetic_energy": "Sr 74%, S 24%"}, {"frequency_cm-1": 62, "symmetry": "Eg", "relative_intensity": null, "raman_active": true, "kinetic_energy": "S 76%, Sr 16%"}, {"frequency_cm-1": 67, "symmetry": "Eg", "relative_intensity": null, "raman_active": true, "kinetic_energy": "S 80%"}, {"frequency_cm-1": 71, "symmetry": "Ag", "relative_intensity": null, "raman_active": true, "kinetic_energy": "Sr 73%, S 26%"}, {"frequency_cm-1": 74, "symmetry": "Eu (⊥ c)", "relative_intensity": 0, "raman_active": false, "kinetic_energy": "S 95%", "motion": "bends B₃S₆ groups"}, {"frequency_cm-1": 79, "symmetry": "Au (∥ c)", "relative_intensity": 1, "raman_active": false, "kinetic_energy": "S 52%, Sr 41%"}, {"frequency_cm-1": 79, "symmetry": "Eg", "relative_intensity": null, "raman_active": true, "kinetic_energy": "Sr 68%, S 30%"}, {"frequency_cm-1": 87, "symmetry": "Eu (⊥ c)", "relative_intensity": 10, "raman_active": false, "kinetic_energy": "Sr 55%, S 39%"}, {"frequency_cm-1": 90, "symmetry": "Ag", "relative_intensity": null, "raman_active": true, "kinetic_energy": "S 83%"}, {"frequency_cm-1": 108, "symmetry": "Au (∥ c)", "relative_intensity": 0, "raman_active": false, "kinetic_energy": "S 74%, Sr 19%", "motion": "turns B₃S₆ groups"}, {"frequency_cm-1": 115, "symmetry": "Ag", "relative_intensity": null, "raman_active": true, "kinetic_energy": "S 71%, Sr 22%", "motion": "turns B₃S₆ groups"}, {"frequency_cm-1": 136, "symmetry": "Au (∥ c)", "relative_intensity": 1, "raman_active": false, "kinetic_energy": "Sr 63%, S 35%"}, {"frequency_cm-1": 137, "symmetry": "Eu (⊥ c)", "relative_intensity": 0, "raman_active": false, "kinetic_energy": "S 70%, Sr 25%"}, {"frequency_cm-1": 144, "symmetry": "Eg", "relative_intensity": null, "raman_active": true, "kinetic_energy": "S 92%"}, {"frequency_cm-1": 167, "symmetry": "Au (∥ c)", "relative_intensity": 5, "raman_active": false, "kinetic_energy": "S 59%, Sr 38%"}, {"frequency_cm-1": 170, "symmetry": "Ag", "relative_intensity": null, "raman_active": true, "kinetic_energy": "S 94%"}, {"frequency_cm-1": 220, "symmetry": "Eu (⊥ c)", "relative_intensity": 8, "raman_active": false, "kinetic_energy": "S 94%", "motion": "bends B₃S₆ groups"}, {"frequency_cm-1": 220, "symmetry": "Eg", "relative_intensity": null, "raman_active": true, "kinetic_energy": "S 98%", "motion": "bends B₃S₆ groups"}, {"frequency_cm-1": 261, "symmetry": "Eu (⊥ c)", "relative_intensity": 0, "raman_active": false, "kinetic_energy": "S 86%", "motion": "bends B₃S₆ groups"}, {"frequency_cm-1": 262, "symmetry": "Eg", "relative_intensity": null, "raman_active": true, "kinetic_energy": "S 86%", "motion": "bends B₃S₆ groups"}, {"frequency_cm-1": 290, "symmetry": "Au (∥ c)", "relative_intensity": 0, "raman_active": false, "kinetic_energy": "S 87%", "motion": "bends B₃S₆ groups"}, {"frequency_cm-1": 290, "symmetry": "Ag", "relative_intensity": null, "raman_active": true, "kinetic_energy": "S 88%", "motion": "bends B₃S₆ groups"}, {"frequency_cm-1": 328, "symmetry": "Au (∥ c)", "relative_intensity": 0, "raman_active": false, "kinetic_energy": "S 88%", "motion": "bends B₃S₆ groups"}, {"frequency_cm-1": 329, "symmetry": "Ag", "relative_intensity": null, "raman_active": true, "kinetic_energy": "S 87%", "motion": "bends B₃S₆ groups"}, {"frequency_cm-1": 394, "symmetry": "Au (∥ c)", "relative_intensity": 0, "raman_active": false, "kinetic_energy": "B 79%, S 21%", "motion": "bends B₃S₆ groups"}, {"frequency_cm-1": 400, "symmetry": "Ag", "relative_intensity": null, "raman_active": true, "kinetic_energy": "B 79%, S 21%", "motion": "bends B₃S₆ groups"}, {"frequency_cm-1": 423, "symmetry": "Eg", "relative_intensity": null, "raman_active": true, "kinetic_energy": "B 93%", "motion": "bends B₃S₆ groups"}, {"frequency_cm-1": 425, "symmetry": "Eu (⊥ c)", "relative_intensity": 0, "raman_active": false, "kinetic_energy": "B 92%", "motion": "bends B₃S₆ groups"}, {"frequency_cm-1": 439, "symmetry": "Au (∥ c)", "relative_intensity": 0, "raman_active": false, "kinetic_energy": "S 97%", "motion": "stretches B–S symmetrically"}, {"frequency_cm-1": 440, "symmetry": "Ag", "relative_intensity": null, "raman_active": true, "kinetic_energy": "S 96%", "motion": "stretches B–S symmetrically"}, {"frequency_cm-1": 484, "symmetry": "Eu (⊥ c)", "relative_intensity": 0, "raman_active": false, "kinetic_energy": "S 99%", "motion": "stretches B–S"}, {"frequency_cm-1": 484, "symmetry": "Eg", "relative_intensity": null, "raman_active": true, "kinetic_energy": "S 99%", "motion": "stretches B–S"}, {"frequency_cm-1": 827, "symmetry": "Au (∥ c)", "relative_intensity": 0, "raman_active": false, "kinetic_energy": "B 78%, S 22%", "motion": "stretches B–S antisymmetrically"}, {"frequency_cm-1": 828, "symmetry": "Ag", "relative_intensity": null, "raman_active": true, "kinetic_energy": "B 78%, S 22%", "motion": "stretches B–S antisymmetrically"}, {"frequency_cm-1": 863, "symmetry": "Eu (⊥ c)", "relative_intensity": 100, "raman_active": false, "kinetic_energy": "B 83%, S 17%", "motion": "stretches B–S"}, {"frequency_cm-1": 871, "symmetry": "Eg", "relative_intensity": null, "raman_active": true, "kinetic_energy": "B 82%, S 18%", "motion": "stretches B–S"}, {"frequency_cm-1": 922, "symmetry": "Au (∥ c)", "relative_intensity": 0, "raman_active": false, "kinetic_energy": "B 88%", "motion": "stretches B–S"}, {"frequency_cm-1": 928, "symmetry": "Ag", "relative_intensity": null, "raman_active": true, "kinetic_energy": "B 87%", "motion": "stretches B–S"}, {"frequency_cm-1": 946, "symmetry": "Eu (⊥ c)", "relative_intensity": 34, "raman_active": false, "kinetic_energy": "B 86%", "motion": "stretches B–S"}, {"frequency_cm-1": 948, "symmetry": "Eg", "relative_intensity": null, "raman_active": true, "kinetic_energy": "B 86%", "motion": "stretches B–S"}]}, "ground_state": {"method": "r²SCAN", "program": "dft", "energy_above_hull_meV_per_atom": 13, "magnetic_order": "none"}, "notes_on_the_results": {"notes": ["The Born charges, as means over directions and each element's atoms, are 2.68 for Sr, 1.54 for B and −1.44 for S. A line's dipole needn't follow from the mean Born charges, since their principal values run from 0.14 to 2.58 for B and from −2.76 to −0.23 for S.", "The remaining notes are on the crystal's structure and ground state.", "The crystal lies 13 meV per atom above another structure of this formula, a measured one (COD 4027828) in space group P2_1/c."]}, "run_times": {"this_property": ["r²SCAN DFPT Γ-point phonons, permittivity and Born charges with their ground state (21 atoms, 3×3×3 k-mesh, further k-points of its own for the field's response): 24 s on 16 vCPUs (AMD EPYC)."]}}